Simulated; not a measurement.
{"material": "amorphous SiO₂/largely crystalline HfO₂ with an oxide layer of 75% Ba and 25% Ta", "family": "dipole layers between amorphous silica and largely crystalline hafnia", "design": {"dopant": "Ta", "codopant": "Ba", "share": 75}, "added_cations_1e14_per_cm2": {"Ba": 5.44, "Ta": 1.81}, "method": "Learned potentials made this structure. NEP89 quenched the two films, and PET-MAD relaxed them, and then, with every mass set to 25 u, melted the middle of the stack at 5000 K, held it at 3200 K for 4.5 ps, cooled it to 1400 K in 9 ps and then to 100 K, and relaxed it. r²SCAN at 500 eV (PAW, Γ point, dipole correction) then relaxed it for up to 12 steps, towards 0.12 eV/Å. Atoms tagged 0 stayed where the potentials put them, and those tagged 2 moved as one body. The undoped stacks' and crystalline oxides' values were calculated beforehand in the DFT code, with the same PAW files. A threshold shift is the vacuum step of a blank, which is the same stack with a layer of HfO₂, less this stack's.", "check_against_measurements": "This method missed its check: for six elements, differences between mean shifts were 0.32 V off, where 0.25 was allowed and predicting no change gives 0.44. That supports a large change's direction, and not its size. The other quantities are unchecked. No measured shift was compared for Ba.", "limits": "There is no silicon channel, gate metal or fixed charge, and the layer was put at the interface by hand. The potentials have no explicit long-range electrostatics. PET-MAD's energies favour large dipoles more than r²SCAN's do, so it probably exaggerates differences between layers. The slab's free faces can set its gap. The melt's height is fixed by an assumed volume for each oxide, which the added thickness mostly repeats.", "note": "This is one small glass. Its step scatters from glass to glass by 0.6 to 1.2 V, depending on the layer, so only the mean of many is a prediction. A state's shares are as the DFT code divides it among the atoms, and another division would give other shares.", "zero_of_the_shifts": "The blank only adds HfO₂ to HfO₂, which should shift nothing, yet its vacuum step lies 0.26 ± 0.05 V from that of the stack with no layer, for an unknown cause. So the zero of these shifts is unsure by about that much, and those from the blank were mostly more negative than the measured ones.", "threshold_shift_of_all_cells_V": {"mean": -1.09, "standard_error": 0.079, "cells": 127, "mean_from_the_stack_with_no_layer": -0.825}, "r2SCAN": {"vacuum_step_hafnia_less_silica_eV": -1.285, "slab_gap_eV": 3.536, "highest_filled_state_shares": {"O": 0.94, "Si": 0.04, "Hf": 0.0, "Ba": 0.02, "Ta": 0.0}, "lowest_empty_state_shares": {"O": 0.4, "Si": 0.01, "Hf": 0.08, "Ba": 0.03, "Ta": 0.48}, "threshold_shift_V": -0.395, "largest_force_left_eV_per_angstrom": 0.101, "dopants": {"Ba": {"effective_coordination_number": 5.21, "oxygen_bond_angstrom": 2.723, "share_of_its_oxygens_on_Si": 0.36, "share_of_its_oxygens_on_Hf": 0.72}, "Ta": {"effective_coordination_number": 4.35, "oxygen_bond_angstrom": 1.884, "share_of_its_oxygens_on_Si": 0.25, "share_of_its_oxygens_on_Hf": 0.62}}, "Si_O_Si_bridges": 43, "oxygens_on_one_Si": 10, "O_O_bonds": 0}, "structure_from_the_learned_potentials": {"cell_angstrom": [10.5, 10.5, 30.0], "elements": "O O Si O O Si O Si Si O O O Si O O O O O O O O O O Si O O O O O Si Si O Si Si O O O O Si O O O O Si Si O Si Si Si O O Si Si O Si O O O Si O O O Si O Si O O Si O O O Si O O Hf O O O Hf O Hf O O O O O O Hf O O Hf O O O O O Hf O Hf O Hf O Hf O Hf Hf O Hf Hf Hf O Hf O O Hf O O Hf O Hf O Hf O O O O O O O O Hf Hf O Hf O O O O Hf O Hf O O O O O O O O Ba Ta O Ta Ba O O O Ba Ba O O Ba Ba", "tags": "1011100100000111101111000110011001011110001000101000001011010010000110101212212112111221121111211222112222122221212121221122122111121112222112121111111111111111111", "positions_angstrom": [[4.67, 7.248, 14.634], [4.267, 9.809, 8.842], [2.52, 0.905, 12.179], [1.81, 10.007, 12.579], [1.8, 3.888, 9.347], [1.011, 0.326, 6.794], [6.202, 9.382, 6.921], [9.165, 0.8, 11.834], [4.406, 6.244, 7.263], [1.91, 1.123, 5.693], [3.037, 5.492, 7.654], [6.726, 3.792, 5.234], [10.164, 8.204, 6.682], [1.23, 6.394, 9.911], [9.441, 0.615, 13.409], [0.492, 7.928, 12.169], [9.734, 3.521, 13.375], [7.624, 4.59, 7.652], [2.295, 8.843, 10.291], [3.132, 7.685, 12.504], [4.022, 0.795, 12.821], [2.689, 0.871, 10.514], [8.337, 10.475, 7.912], [10.288, 6.881, 9.223], [7.386, 8.302, 8.96], [1.704, 2.016, 12.999], [8.418, 7.972, 12.84], [5.408, 3.419, 7.515], [9.9, 5.67, 8.217], [1.943, 8.584, 11.858], [3.218, 6.889, 13.955], [10.489, 1.35, 7.5], [3.357, 1.663, 6.22], [1.853, 5.009, 10.493], [8.288, 2.269, 6.58], [10.252, 1.918, 11.284], [3.373, 5.016, 11.056], [4.777, 3.263, 12.791], [9.449, 8.294, 11.683], [9.252, 4.658, 5.73], [2.946, 2.609, 7.501], [0.332, 9.541, 6.069], [5.693, 5.612, 12.297], [2.288, 4.052, 7.829], [7.985, 3.82, 6.261], [8.599, 2.178, 9.216], [7.824, 2.853, 10.425], [4.647, 9.438, 7.301], [2.748, 10.147, 9.413], [0.233, 6.815, 6.047], [1.908, 10.267, 8.019], [6.268, 4.406, 8.505], [8.918, 1.454, 7.818], [4.84, 5.424, 5.897], [4.72, 1.918, 13.753], [10.433, 8.205, 8.296], [0.821, 4.509, 11.644], [6.489, 3.651, 9.924], [7.622, 9.087, 7.575], [9.298, 7.197, 10.465], [4.16, 0.255, 6.447], [5.475, 5.844, 8.472], [10.113, 3.464, 11.812], [4.175, 7.852, 7.053], [10.364, 5.351, 6.685], [8.543, 8.26, 6.522], [1.026, 4.237, 6.828], [4.345, 4.796, 12.381], [3.323, 5.285, 13.6], [4.233, 2.712, 5.303], [7.714, 1.611, 11.518], [5.255, 3.833, 5.919], [1.964, 7.206, 14.864], [6.678, 0.801, 24.706], [7.856, 3.024, 20.992], [6.682, 4.3, 24.716], [1.427, 0.799, 24.707], [0.046, 0.513, 21.075], [2.723, 9.541, 24.338], [7.626, 3.266, 18.968], [9.065, 6.423, 20.45], [9.449, 2.549, 22.947], [5.292, 0.668, 21.097], [8.768, 4.549, 16.599], [7.909, 1.015, 20.643], [9.12, 7.801, 24.759], [6.727, 6.047, 22.754], [4.393, 0.746, 19.184], [6.132, 4.085, 21.012], [6.723, 9.551, 22.749], [8.891, 2.634, 17.464], [2.546, 0.767, 19.965], [5.628, 7.932, 21.155], [8.354, 8.932, 19.863], [6.728, 2.557, 22.752], [4.762, 2.695, 18.914], [0.183, 1.936, 14.458], [1.475, 6.045, 22.754], [2.725, 2.545, 24.34], [6.679, 7.802, 24.708], [4.49, 7.594, 19.563], [9.359, 4.438, 21.026], [7.975, 9.547, 24.333], [4.195, 9.543, 22.947], [0.061, 0.799, 23.233], [7.976, 2.547, 24.337], [4.17, 7.663, 17.532], [7.976, 6.048, 24.34], [2.724, 6.043, 24.342], [0.06, 7.798, 23.234], [3.869, 7.795, 24.764], [6.677, 9.672, 20.698], [3.873, 4.293, 24.766], [0.921, 0.83, 15.941], [5.31, 7.795, 23.237], [0.584, 9.788, 18.71], [4.198, 6.045, 22.954], [9.288, 0.168, 19.398], [1.427, 7.795, 24.71], [0.064, 4.298, 23.237], [3.393, 0.226, 17.529], [1.371, 9.508, 20.673], [9.12, 0.795, 24.758], [9.447, 9.549, 22.941], [9.938, 6.29, 18.759], [3.868, 0.79, 24.76], [1.478, 2.555, 22.753], [3.546, 5.271, 16.383], [10.398, 2.004, 18.604], [2.301, 2.897, 17.671], [5.831, 4.405, 19.038], [5.314, 4.297, 23.241], [2.737, 8.24, 19.951], [1.585, 0.909, 17.777], [7.378, 6.152, 19.315], [4.2, 2.548, 22.953], [1.474, 9.546, 22.75], [9.123, 4.296, 24.76], [5.309, 0.795, 23.235], [6.808, 7.543, 16.487], [8.341, 6.298, 17.374], [1.431, 4.298, 24.715], [0.051, 7.863, 21.096], [9.448, 6.048, 22.95], [8.953, 2.099, 15.557], [4.273, 5.601, 19.474], [6.147, 1.503, 14.307], [5.47, 9.484, 19.076], [6.115, 5.11, 17.048], [6.202, 7.769, 10.967], [2.772, 3.635, 16.029], [8.754, 4.022, 11.075], [5.166, 6.661, 16.378], [2.444, 3.502, 20.317], [1.112, 3.746, 15.259], [8.237, 0.702, 17.771], [9.315, 9.846, 11.122], [1.369, 7.594, 17.38], [7.282, 3.748, 14.189], [3.823, 2.436, 15.054], [9.524, 7.404, 16.264], [7.891, 9.975, 15.359], [10.285, 6.138, 14.18]]}, "structure_after_r2SCAN": {"cell_angstrom": [10.5, 10.5, 30.0], "elements": "O O Si O O Si O Si Si O O O Si O O O O O O O O O O Si O O O O O Si Si O Si Si O O O O Si O O O O Si Si O Si Si Si O O Si Si O Si O O O Si O O O Si O Si O O Si O O O Si O O Hf O O O Hf O Hf O O O O O O Hf O O Hf O O O O O Hf O Hf O Hf O Hf O Hf Hf O Hf Hf Hf O Hf O O Hf O O Hf O Hf O Hf O O O O O O O O Hf Hf O Hf O O O O Hf O Hf O O O O O O O O Ba Ta O Ta Ba O O O Ba Ba O O Ba Ba", "tags": "1011100100000111101111000110011001011110001000101000001011010010000110101212212112111221121111211222112222122221212121221122122111121112222112121111111111111111111", "positions_angstrom": [[4.662, 7.56, 14.556], [4.267, 9.809, 8.842], [2.574, 0.981, 12.214], [1.898, 10.068, 12.622], [1.859, 3.921, 9.368], [1.011, 0.326, 6.794], [6.202, 9.382, 6.921], [9.213, 0.933, 11.901], [4.406, 6.244, 7.263], [1.91, 1.123, 5.693], [3.037, 5.492, 7.654], [6.726, 3.792, 5.234], [10.164, 8.204, 6.682], [1.25, 6.441, 9.875], [9.499, 0.83, 13.484], [0.457, 8.052, 12.177], [9.723, 3.702, 13.31], [7.624, 4.59, 7.652], [2.246, 8.907, 10.289], [3.094, 7.7, 12.445], [4.055, 0.927, 12.915], [2.759, 0.902, 10.54], [8.337, 10.475, 7.912], [10.288, 6.881, 9.223], [7.386, 8.302, 8.96], [1.735, 2.11, 12.987], [8.344, 8.0, 12.751], [5.408, 3.419, 7.515], [9.9, 5.67, 8.217], [1.922, 8.662, 11.858], [3.232, 7.038, 13.95], [10.489, 1.35, 7.5], [3.357, 1.663, 6.22], [1.892, 5.082, 10.479], [8.288, 2.269, 6.58], [10.285, 2.029, 11.286], [3.399, 5.151, 11.072], [4.779, 3.369, 12.694], [9.417, 8.375, 11.656], [9.252, 4.658, 5.73], [2.946, 2.609, 7.501], [0.332, 9.541, 6.069], [5.726, 5.715, 12.343], [2.288, 4.052, 7.829], [7.985, 3.82, 6.261], [8.599, 2.178, 9.216], [7.857, 2.912, 10.409], [4.647, 9.438, 7.301], [2.756, 10.186, 9.418], [0.233, 6.815, 6.047], [1.908, 10.267, 8.019], [6.268, 4.406, 8.505], [8.918, 1.454, 7.818], [4.84, 5.424, 5.897], [4.752, 2.114, 13.766], [10.433, 8.205, 8.296], [0.868, 4.604, 11.633], [6.493, 3.67, 9.929], [7.622, 9.087, 7.575], [9.317, 7.258, 10.452], [4.16, 0.255, 6.447], [5.475, 5.844, 8.472], [10.132, 3.594, 11.763], [4.175, 7.852, 7.053], [10.364, 5.351, 6.685], [8.543, 8.26, 6.522], [1.026, 4.237, 6.828], [4.367, 4.914, 12.38], [3.41, 5.395, 13.68], [4.233, 2.712, 5.303], [7.763, 1.742, 11.573], [5.255, 3.833, 5.919], [1.958, 7.35, 14.831], [6.848, 1.569, 24.717], [8.037, 3.779, 21.011], [6.851, 5.069, 24.727], [1.596, 1.567, 24.717], [0.228, 1.262, 21.082], [2.892, 10.31, 24.348], [7.778, 3.989, 18.988], [9.198, 7.225, 20.402], [9.618, 3.317, 22.958], [5.442, 1.404, 21.08], [8.88, 5.142, 16.519], [8.087, 1.754, 20.7], [9.289, 8.569, 24.769], [6.896, 6.816, 22.765], [4.528, 1.447, 19.186], [6.318, 4.841, 21.04], [6.893, 10.319, 22.76], [8.979, 3.247, 17.456], [2.674, 1.495, 19.922], [5.756, 8.684, 21.153], [8.513, 9.621, 19.936], [6.897, 3.325, 22.763], [4.836, 3.41, 18.96], [0.249, 2.223, 14.472], [1.644, 6.813, 22.765], [2.895, 3.313, 24.351], [6.848, 8.57, 24.718], [4.664, 8.306, 19.523], [9.514, 5.218, 21.017], [8.144, 10.316, 24.343], [4.364, 10.312, 22.958], [0.23, 1.567, 23.243], [8.145, 3.315, 24.347], [4.258, 8.236, 17.476], [8.145, 6.816, 24.35], [2.893, 6.811, 24.352], [0.23, 8.566, 23.244], [4.038, 8.563, 24.775], [6.808, 10.401, 20.709], [4.043, 5.061, 24.777], [1.002, 1.144, 15.972], [5.479, 8.563, 23.247], [0.705, 10.452, 18.749], [4.367, 6.813, 22.964], [9.439, 0.875, 19.466], [1.596, 8.563, 24.72], [0.233, 5.066, 23.248], [3.55, 0.874, 17.53], [1.54, 10.219, 20.682], [9.289, 1.563, 24.768], [9.616, 10.317, 22.952], [10.04, 6.995, 18.705], [4.037, 1.558, 24.77], [1.647, 3.323, 22.764], [3.714, 5.717, 16.345], [10.528, 2.666, 18.541], [2.422, 3.475, 17.503], [5.938, 5.088, 19.095], [5.484, 5.065, 23.251], [2.949, 9.001, 19.96], [1.734, 1.515, 17.756], [7.488, 6.907, 19.288], [4.369, 3.316, 22.964], [1.643, 10.314, 22.761], [9.292, 5.064, 24.771], [5.478, 1.563, 23.245], [6.853, 8.079, 16.388], [8.393, 6.881, 17.336], [1.6, 5.066, 24.726], [0.23, 8.607, 21.09], [9.617, 6.816, 22.961], [9.055, 2.552, 15.591], [4.405, 6.31, 19.518], [6.198, 1.768, 14.32], [5.636, 10.19, 19.055], [6.262, 5.713, 17.105], [6.158, 7.816, 10.947], [2.882, 4.13, 15.829], [8.798, 4.122, 10.964], [5.215, 7.162, 16.348], [2.466, 4.198, 20.223], [1.179, 4.078, 15.116], [8.28, 1.381, 17.89], [9.318, 9.967, 11.197], [1.399, 8.333, 17.229], [7.292, 4.038, 14.065], [3.897, 2.767, 15.03], [9.55, 7.991, 16.206], [7.898, 10.476, 15.566], [10.197, 6.378, 14.251]]}, "run_times": ["melt and quench of 2 cells with the learned potential PET-MAD, 64 runs (163 atoms): 2,052 to 5,131 s each on 4 vCPUs (AMD EPYC, Intel Xeon).", "r²SCAN relaxation, 128 runs (163 atoms): 124 to 1,197 s each on 16 vCPUs (AMD EPYC, Intel Xeon).", "HSE06 single point, 4 runs (163 atoms): 412 to 1,347 s each on 16 vCPUs (AMD EPYC, Intel Xeon)."]}